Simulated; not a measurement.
{"formula": "Mn3Pd7", "space_group": "C2/m", "property": "surface energy and work function", "of": {"face": "(1 0 0)", "termination": "Pd, with Mn at 0.10 Å beneath it as cut"}, "method": {"name": "r²SCAN on a slab", "program": "dft", "known_error": "In our r²SCAN tests on four faces of Fe and Ni, work functions were 0.25 to 1.0 eV too low, and Fe's mean surface energy matched measurement; other magnets' are untested."}, "notes": ["The slab was started in the crystal's magnetic order, and no other was tried at the face.", "The surface stress is rough: in our test on one face of a metal, it went from 0.8 to 1.9 N/m with the mesh and the thickness.", "The moments are sizes, for each element's outermost atoms, however deep those lie. Each is within a sphere whose radius is about 0.4 of its atom's shortest bond, so a change in that bond at the face changes the value by that alone.", "The cut breaks 27.7 Mn–Pd (2.69 to 2.74 Å), 18.5 Pd–Pd (2.74 to 2.82 Å) and 9.2 Mn–Mn (2.93 Å) bonds per nm², for the two new faces together.", "The slab is bare and stoichiometric. A learned potential (PET-OMat) chose its cut and starting positions, from which r²SCAN relaxed it. A reconstruction may have been missed, and no other thickness was tried.", "The remaining notes are on the crystal's structure and ground state.", "r²SCAN can give a metal moments that are too large, or that the real one lacks, and can choose the wrong order."], "values": {"surface_energy_J_per_m2": 1.7, "work_function_eV": 4.31, "tensile_surface_stress_averaged_over_directions_N_per_m": 1.3, "outer_atoms_move_out_from_slab_middle_A": {"Pd": -0.1}, "moment_within_spheres_of_topmost_atoms_μB": {"Mn": 4.28}, "their_moment_within_spheres_in_the_crystal_μB": {"Mn": 4.15}}, "structure": {"cell": {"a": 14.05, "b": 3.941, "c": 5.501, "beta": 102.68}, "sites": [["Mn", "2a", 0, 0, 0], ["Mn", "4i", 0.1954, 0, 0.6119], ["Pd", "2c", 0, 0, 0.5], ["Pd", "4i", 0.2028, 0, 0.1146], ["Pd", "4i", 0.3949, 0, 0.6848], ["Pd", "4i", 0.4023, 0, 0.1879]], "relaxed_in": "r²SCAN", "starting_structure": "a calculated one from the Open Quantum Materials Database", "slab": {"atoms": 20, "thickness_A": 13.7, "surface_cell": {"a": 3.94, "b": 5.5, "gamma": 90.0}}}, "ground_state": {"method": "r²SCAN", "program": "dft", "energy_above_hull_meV_per_atom": 8, "magnetic_order": "antiferromagnetic"}, "run_times": {"this_property": ["The learned potential PET-OMat, first guess at the structure, which DFT may not use (20 atoms): 8 s on 4 vCPUs (Intel Xeon).", "The learned potential PET-OMat, screening and relaxations of candidate slabs, 3 runs (at most 96 atoms): from 29 s (1 face) to 2.7 min (13 faces) on 16 vCPUs, summing to 4.7 min.", "r²SCAN relaxation in a fixed cell, 4 runs (spin-polarised, cell with vacuum): from 47 s (20 atoms, 70 k-points, 4 steps) to 3.5 min (60 atoms, 21 k-points, 6 steps) on 16 vCPUs (AMD EPYC), summing to 8.2 min.", "r²SCAN single point, 7 runs (spin-polarised): from 52 s (20 atoms, 700 k-points) to 3.0 min (40 atoms, 56 k-points, cell with vacuum) on 16 vCPUs (AMD EPYC), summing to 13 min.", "Together these used 6.8 vCPU-hours.", "These runs were for 4 cuts of its faces together."]}}